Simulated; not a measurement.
{"formula": "ZrAgZn", "space_group": "C2/m", "property": "orbital make-up of the electronic states", "method": {"name": "r²SCAN, with Löwdin's projections of the states", "program": "our DFT code", "known_error": "In our tests on 61 crystals, our DFT code and VASP agreed within 0.05 eV on a centre and 1 point on a share nine times in ten, but another choice of orbitals often changes a share by 10 to 60% of itself, and typically moves a centre by 0.1 eV, or by 0.3 for an early metal's d and 0.7 for a metal's p."}, "notes": ["Our DFT code projects the states on free atoms' orbitals, made orthogonal by Löwdin's method, and our own script averages over energy, so counts and shares are approximate.", "A shell's centre is the mean energy of the middle 80% of its filled states, over all its element's atoms, and its marks are the means around their 10% and 90% points. Its count includes its share of the bonds, so a formally empty shell has one too.", "In our tests against measurement (in arXiv:1505.05245 and arXiv:2007.11150), r²SCAN put the d states of Zn and Cd 1.6 to 3.2 eV too high.", "Energies are from the Fermi level, and states are counted down to −12 eV, or −17 for Zr 4d and Zn 3d. A shell may have gaps between its marks, so its centre is a mean and needn't be a level. Weight in a distant band can pull a mark far out, and the centre too.", "Densities of states are of both spins, and are converged to about 5%, except beside narrow peaks and in dips. Those at the Fermi level are averaged over about 0.1 eV, so beside a steep edge they take in its tail.", "The rest of the states lies in shells that aren't named, such as most elements' outer s, or in no orbital, as between the atoms. Most metals' empty p shells aren't projected on, so their neighbours' counts and shares take in part of that weight."], "structure": {"cell": {"a": 10.819, "b": 3.284, "c": 7.521, "beta": 125.39}, "sites": [["Zr", "4i", 0.099, 0, 0.334], ["Ag", "4i", 0.3474, 0, 0.9547], ["Zn", "4i", 0.3677, 0, 0.3327]], "relaxed_in": "r²SCAN", "starting_structure": "a calculated one from the Alexandria database"}, "values": {"filled_shells": {"Zr 4d": {"electrons_per_atom": 3.3, "centre_eV": -1.54, "lower_mark_eV": -5.1, "upper_mark_eV": -0.3}, "Ag 4d": {"electrons_per_atom": 9.8, "centre_eV": -5.11, "lower_mark_eV": -6.1, "upper_mark_eV": -4.1}, "Zn 3d": {"electrons_per_atom": 9.9, "centre_eV": -7.31, "lower_mark_eV": -7.7, "upper_mark_eV": -6.8}}, "states_at_the_fermi_level_per_eV_per_atom": 0.58, "mean_states_per_eV_per_atom_in_ranges_from_the_fermi_level": {"−1.5 to 0 eV": 0.69, "−0.3 to 0 eV": 0.68, "0 to 0.3 eV": 0.53, "0 to 1.5 eV": 0.54}, "shares_at_the_fermi_level_percent": {"Zr 4d": 63, "Ag 4d": 4, "Zn 3d": 1, "the rest": 32}, "states_at_the_fermi_level_per_eV_per_atom_of_its_element": {"Zr 4d": 1.11, "Ag 4d": 0.065, "Zn 3d": 0.018}}, "ground_state": {"method": "r²SCAN", "program": "our DFT code", "energy_above_hull_meV_per_atom": 68, "magnetic_order": "none"}, "notes_on_the_results": {"notes": ["Within 1.5 eV of the Fermi level the density of states, per eV and atom and averaged over about 0.1 eV, is highest (0.99) at −0.55 eV. It stays above half of that from −1.58 to +0.28 eV, which reaches beyond those 1.5 eV. Within 1.5 eV of the Fermi level it is lowest (0.40) at +0.75 eV.", "The remaining notes are on the crystal's structure and ground state.", "Another structure of this formula, one from Alexandria in space group P6_3/mmc, lies 27 meV per atom below the crystal."]}, "run_times": {"this_property": ["Our DFT code, r²SCAN single point with density of states (6 atoms, 12×12×12 k-mesh, 22×22×22 k-mesh for the density of states): 2.4 min on 16 vCPUs (Intel Xeon)."]}}